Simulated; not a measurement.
{"kind": "the pinning of a ferroelectric domain wall by a point defect", "material": "GaN", "phase": "wurtzite (P6₃mc), whose non-polar parent has flat hexagonal layers. That phase is assumed, and needn't be the stable one, nor switch in practice", "condition": "on its own relaxed lattice", "wall": "180° wall on (21-30), an IDB* with a kink every 2½ cells, whose step moves those kinks", "defect": "P in place of N, neutral", "site": "at (0.667, 0.333, 0) of the non-polar parent's cell", "method": "Plane-wave PAW DFT at 0 K, with no applied field and no zero-point energy, in our DFT code, whose builds are named with the runs below. The main method is r²SCAN+rVV10, on whose forces the structures were relaxed. The periodic cell has 216 sites and two walls, and is 28 Å long. Its vectors are held at the clean cell's, midway through a step. The defect repeats every 8.4 Å along the wall, one to 87 Å², and every energy is for that area. One wall was put at 8 places, 1.0 Å apart. At each, the defect began on its own site, wherever the switching had carried that, and its diffusion wasn't searched. Deep in a domain the defect lies 8.7 Å or more from either wall. Each time DFT relaxed it, the learned potential PET-MAD then relaxed 11 shaken copies, and DFT tried the lowest other forms that it found, and those from the wall's other places, if any. A wall's stated distance leaves out any slide or lean of under a fifth of a step. At its lowest place, the host's moves and any empty site count from a clean cell whose wall lies only about there, which can shift them by 0.1 Å or more. A climbing elastic band joins each place to the next. It began on the clean wall's path, and on another too where PET-MAD found a lower one from other orders of the moving rows. The values in r²SCAN, PBEsol, LDA and HSE06 are single points on the main method's structures, stretched to each one's own lattice, which tend to agree better than separate relaxations would. Our DFT code's energies are on a shifted 2×2×1 k-mesh, at a cutoff of 540 eV (510 in HSE06). Its search for lower electronic states was on for each of those points, which were closed shells, without spin.", "numerical_checks": "For 55 cases in AlN, GaN and ZnO, a cell of 1.5 or 2 times the area, with longer columns, changed 54 bindings by 0.012 eV on average (7% of their mean size, and 0.15 eV at most, though some under 0.04 eV rose by half or more), and one by 0.22 eV, or 46% (GaN's N vacancy with a charge of +3, which took another form in the wider cell). But the barrier through the defect, less the clean wall's, fell in 46 of the 47 that have one, on average by about 100% of its mean size, and in nine enough to change its sign. For three defects in PbTiO₃, at 2.25 times the area, those two changes were 27% and 87%. For six at HfO₂'s Pbca wall, at twice the area, they were 7% and 104%, and for a charged vacancy the second changed sign. At another of HfO₂'s (010) walls three bindings fell by 8 to 38%, most for a charged vacancy that had held the wall partway through a step. So barriers, and such bindings, hold only for the cell that is named. Other walls of fluorites, and the niobates, hadn't been compared so. In 16 cases VASP's bindings on the same structures differed by 4% on average. Three times as many shaken copies changed none of 15 defects in AlN, HfO₂ and PbTiO₃ by over 1 meV, but shakes can miss a lower form altogether. Only fluorites can have had such starts, and the method says if they did. ", "series": ["The 180° wall on (21-30), an IDB* with a kink every 2½ cells, whose step moves those kinks, in GaN, on its own relaxed lattice, with a defect at (0.667, 0.333, 0) of the non-polar parent's cell, in a supercell of 216 sites, changing the defect"], "lab_check": "No measured barrier or binding energy was found, nor any directly measured wall energy, so those are unchecked. The main method met five of six marks on walls' structure and gap, which were set beforehand. At GaN's (10-10) wall one domain's Ga layers lie 7.5 pm along c from the other's N layers, against a measured 8 ± 1 (7% less), and the wall expands by 4.7 pm, against 0 ± 4, which is the miss (1.7% of the planes' spacing; Labat et al., doi:10.1021/acsnano.5b03857). That plane is lower than (11-20), as is seen. The gap there is unchanged within 0.4%, where luminescence suggests a fall of 0.55% (arXiv:1607.04036). That met its mark only barely, so small changes of a gap shouldn't be trusted. In GaN with 31% Sc, the steps between facing columns are 2% larger for the metals, and 15% smaller for N, than those imaged in a film that its authors modelled at that share (arXiv:2312.08645).", "frame": "The wall lies in the xy plane, with the domain A above it and B below, and a step moves it upwards, so that B grows. From the non-polar parent, A's cations are shifted against its anions towards +x, and B's towards −x, and at a 90° wall both towards +z as well. A row is a line of atoms along x.", "meanings": "The binding energy is how far the lowest of the wall's places lies below the defect deep in the domain that it prefers. It's about zero or negative for a defect that repels the wall. The highest climb is the largest rise from any place to a later one as the wall passes, where steps beyond those calculated are taken to have the clean barrier.", "binding_energy_eV": {"r²SCAN+rVV10": 0.033, "r²SCAN": 0.032, "PBEsol": 0.029, "LDA": 0.029, "HSE06": 0.034}, "energy_deep_in_B_less_that_deep_in_A_eV": {"r²SCAN+rVV10": 0.0, "r²SCAN": 0.0, "PBEsol": 0.0, "LDA": 0.0, "HSE06": 0.0}, "clean_wall's_barrier_eV": {"r²SCAN+rVV10": 1.138, "r²SCAN": 1.135, "PBEsol": 1.095, "LDA": 1.146, "HSE06": 1.137}, "barrier_of_the_step_through_the_defect_upwards_and_downwards_eV": {"r²SCAN+rVV10": [0.988, 0.981], "r²SCAN": [0.999, 0.992], "PBEsol": [0.941, 0.934], "LDA": [0.981, 0.974], "HSE06": [1.01, 1.002]}, "highest_climb_to_pass_the_defect_upwards_and_downwards_eV": {"r²SCAN+rVV10": [1.284, 1.315], "r²SCAN": [1.294, 1.323], "PBEsol": [1.233, 1.26], "LDA": [1.282, 1.31], "HSE06": [1.309, 1.339]}, "agreement": "The methods agree on the sign of the defect's binding energy to the wall, and span 15% of the largest value. The methods agree on the sign of the barrier of the step through the defect, as the mean of its two directions, less the clean wall's, and span 22% of the largest value. The methods agree on the sign of the highest climb to pass the defect, in the harder direction, less the clean wall's barrier, and span 18% of the largest value.", "as_the_wall_passes": {"states": ["defect deep in A", "wall 3.8 Å below the defect", "top of band 1", "wall 2.8 Å below the defect", "top of band 2", "wall 1.7 Å below the defect", "top of band 3", "wall 0.7 Å below the defect", "top of band 4", "wall 0.3 Å above the defect", "top of band 5", "wall 1.4 Å above the defect", "top of band 6", "wall 2.4 Å above the defect", "top of band 7", "wall 3.5 Å above the defect", "defect deep in B"], "energies_eV": {"r²SCAN+rVV10": [0.0, -0.003, 1.214, 0.085, 1.239, 0.09, 1.281, 0.213, 1.201, 0.22, 1.28, 0.168, 1.263, 0.061, 1.141, -0.033, 0.0], "r²SCAN": [0.0, -0.003, 1.207, 0.082, 1.232, 0.089, 1.279, 0.228, 1.227, 0.235, 1.291, 0.182, 1.258, 0.059, 1.134, -0.032, 0.0], "PBEsol": [0.0, -0.002, 1.169, 0.083, 1.195, 0.093, 1.231, 0.204, 1.144, 0.211, 1.23, 0.158, 1.208, 0.061, 1.101, -0.029, 0.0], "LDA": [0.0, -0.001, 1.221, 0.085, 1.247, 0.094, 1.281, 0.203, 1.183, 0.21, 1.277, 0.156, 1.257, 0.062, 1.152, -0.029, 0.0], "HSE06": [0.0, -0.005, 1.214, 0.086, 1.239, 0.098, 1.298, 0.241, 1.251, 0.249, 1.305, 0.192, 1.275, 0.063, 1.137, -0.034, 0.0]}}, "in_r²SCAN+rVV10": {"clean_wall_energy_mJ_per_m2": 390, "single_domain": {"lattice_Å": {"a": 3.177, "c": 5.174}, "change_of_polarisation_as_the_wall_passes_by_Berry_phases_µC_per_cm2": 268.4}, "deep_in_A": {"P in place of N": {"distances_to_the_nearest_counter_ions_Å": [2.2, 2.2, 2.2, 2.21, 3.2], "Bader_charge": -1.11}, "furthest_move_of_a_host_atom": "Ga, by 0.28 Å"}, "deep_in_B": {"P in place of N": {"distances_to_the_nearest_counter_ions_Å": [2.2, 2.2, 2.2, 2.21, 3.2], "Bader_charge": -1.11}, "furthest_move_of_a_host_atom": "Ga, by 0.28 Å"}, "at_the_lowest_of_the_wall's_places": {"P in place of N": {"distances_to_the_nearest_counter_ions_Å": [2.2, 2.2, 2.21, 2.21, 3.19], "Bader_charge": -1.12}, "furthest_move_of_a_host_atom": "Ga, by 0.28 Å"}}, "from_the_last_filled_level_to_the_first_empty_one_on_the_k-mesh_deep_in_A_deep_in_B_and_at_the_lowest_place_eV": {"r²SCAN+rVV10": [3.26, 3.27, 3.24], "HSE06": [4.04, 4.04, 4.02], "with_the_walls_and_no_defect": {"r²SCAN+rVV10": 3.39, "HSE06": 4.23}}, "structure_in_r²SCAN+rVV10": {"about": "The atoms within 3.9 Å of the defect at the lowest of the wall's places, in Å from it.", "atoms": ["P 0.000 0.000 0.000", "Ga -0.728 -2.033 -0.417", "Ga -0.730 1.333 -1.592", "Ga 2.209 -0.011 -0.024", "Ga -0.744 0.662 1.976", "Ga -3.193 -0.012 -0.029", "N -0.029 2.417 2.119", "N -0.022 -0.623 3.186", "N -2.660 0.599 1.763", "N 2.663 0.604 1.765", "N -0.013 3.060 -1.105", "N -0.006 -2.433 -2.166", "N -0.006 -3.090 1.038", "N 2.659 1.221 -1.447", "N 2.660 -1.858 -0.379", "N -2.660 -1.863 -0.386", "N -2.662 1.224 -1.456", "N -0.008 0.630 -3.238", "Ga -0.644 3.533 0.688", "Ga -0.617 -2.381 2.734", "Ga 1.958 2.372 2.043", "Ga 1.960 -0.611 3.091", "Ga 1.941 2.991 -1.081", "Ga 1.938 -3.016 1.015", "Ga 1.947 -2.404 -2.105", "Ga 1.946 0.610 -3.153", "Ga -0.644 -1.187 -3.510"]}, "run_times": ["r²SCAN+rVV10 relaxation of the unit cell in our DFT code, with starts or steps proposed by the learned potential PET-MAD, and its Berry phases (4 atoms): 25 s on 8 vCPUs (AMD EPYC).", "r²SCAN+rVV10 relaxations and elastic bands of a clean wall in our DFT code, with starts or steps proposed by the learned potential PET-MAD (108 atoms): 1,706 s on 8 vCPUs (AMD EPYC).", "r²SCAN+rVV10 single points in our DFT code, with a search for lower electronic states (108 atoms): 219 s on 8 vCPUs (AMD EPYC).", "r²SCAN+rVV10 relaxations and elastic bands of the clean wall in the defect's cell, in our DFT code, with starts or steps proposed by the learned potential PET-MAD (216 atoms): 3,558 s on 32 vCPUs (AMD EPYC).", "r²SCAN+rVV10 relaxations of the defect with the wall at one place, in our DFT code, with starts or steps proposed by the learned potential PET-MAD, 10 runs (216 atoms): 125 to 472 s each on 16 vCPUs (AMD EPYC, Intel Xeon).", "r²SCAN+rVV10 relaxations in our DFT code, where the defect's forms at the wall's places differed, from each other's: 12 s on 16 vCPUs (Intel Xeon).", "r²SCAN+rVV10 elastic bands of one step of the wall, in our DFT code, with starts or steps proposed by the learned potential PET-MAD, 7 runs (216 atoms): 1,249 to 3,204 s each on 16 vCPUs (AMD EPYC, Intel Xeon).", "r²SCAN+rVV10 single points in our DFT code, with a search for lower electronic states, 2 runs (216 atoms): 608 to 1,930 s each on 16 vCPUs (AMD EPYC, Intel Xeon).", "r²SCAN relaxation of the unit cell in our DFT code, with starts or steps proposed by the learned potential PET-MAD, and its Berry phases (4 atoms): 25 s on 8 vCPUs (AMD EPYC).", "r²SCAN single points in our DFT code, with a search for lower electronic states, 2 runs (216 atoms): 405 to 1,643 s each on 16 vCPUs (AMD EPYC, Intel Xeon).", "PBEsol relaxation of the unit cell in our DFT code, with starts or steps proposed by the learned potential PET-MAD, and its Berry phases (4 atoms): 22 s on 8 vCPUs (AMD EPYC).", "PBEsol single points in our DFT code, with a search for lower electronic states, 2 runs (216 atoms): 394 to 2,402 s each on 16 vCPUs (AMD EPYC, Intel Xeon).", "LDA relaxation of the unit cell in our DFT code, with starts or steps proposed by the learned potential PET-MAD, and its Berry phases (4 atoms): 28 s on 8 vCPUs (AMD EPYC).", "LDA single points in our DFT code, with a search for lower electronic states, 2 runs (216 atoms): 319 to 740 s each on 16 vCPUs (AMD EPYC).", "HSE06 relaxation of the unit cell in our DFT code, with starts or steps proposed by the learned potential PET-MAD (4 atoms): 28 s on 8 vCPUs (AMD EPYC).", "HSE06 single points in our DFT code, with a search for lower electronic states (216 atoms): 190 s on one H200.", "HSE06 single points in our DFT code, with a search for lower electronic states (216 atoms): 401 s on one H100."]}